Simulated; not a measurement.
{"formula": "Ni3P", "space_group": "I-4", "property": "the elastic constants, and the bulk, shear and Young's moduli", "method": {"name": "small strains, starting from the crystal as relaxed in vdW-DF3-opt2", "program": "VASP 6.6.1", "run_in": "vdW-DF3-opt2", "as_run": ["VASP strained the relaxed crystal, in vdW-DF3-opt2."], "in_general": "The cell is strained slightly along each independent direction, its atoms are relaxed, and the elastic constants are read from the stresses, in the ground state's own method and magnetic order. The moduli are Hill's means for a dense polycrystal at 0 K. They say how a perfect crystal gives at first, and nothing of when it yields or breaks. Our DFT code, VASP or ABINIT gives the forces and stresses, and our own scripts fit the constants to them. Outside our DFT code they also relax the atoms, and they correct VASP's stress for its cutoff."}, "notes": ["VASP strained the relaxed crystal, in vdW-DF3-opt2."], "values": {"bulk_modulus_in_GPa": null, "shear_modulus_in_GPa": null, "Young's_modulus_in_GPa": null}, "structure": {"cell": {"a": 8.912, "c": 4.354}, "sites": [["Ni", "8g", 0.0326, 0.1346, 0.2261], ["Ni", "8g", 0.0767, 0.6119, 0.0095], ["Ni", "8g", 0.1684, 0.7205, 0.4949], ["P", "8g", 0.0482, 0.2149, 0.7303]], "relaxed_in": "vdW-DF3-opt2", "starting_structure": "a measured one from the Crystallography Open Database"}, "notes_on_the_results": {"notes": ["Stiffness: no result. A strained cell's calculation didn't finish."]}, "run_times": {"this_calculation": ["The learned potential PET-OMat, finite-difference Hessian to precondition DFT's relaxation, 4 runs (16 atoms): 9 to 10 s each on 4 vCPUs (Intel Xeon), summing to 38 s.", "VASP, vdW-DF3-opt2 relaxation in a fixed cell for the elastic constants (16 atoms, 13×13×13 k-mesh, 3 steps): 2.8 h on 32 vCPUs (Intel Xeon).", "VASP, vdW-DF3-opt2 relaxation in a fixed cell for the elastic constants, unfinished (16 atoms, 13×13×13 k-mesh): 5.0 h on 32 vCPUs (Intel Xeon).", "Together these used 249 vCPU-hours."]}}